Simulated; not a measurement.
{"formula": "CdZn4O5", "space_group": "I-4m2", "property": "point defect", "of": {"defect": "In on Cd's site"}, "method": {"name": "r²SCAN supercell at one k-point, searched from several starting structures in PBEsol, corrected for its size, and set against HSE06's band edges", "program": "VASP 6.6.1, with our DFT code for the band edges and the permittivity, and pydefect 0.10.1 for the correction"}, "notes": ["Charges from +1 to −1 were calculated, in a supercell of 90 atoms whose images lie 9.8 Å apart. There, at one mean-value k-point, away from Γ, VASP relaxed nine defect structures with PBEsol, and then, with r²SCAN, the best at each charge that the defect held. A relaxation stops, often at its first step in the second functional, once it is predicted to gain under 4 meV more in the first or 8 meV in the second, and that gain is counted. One that runs out of steps may have up to 50 meV left. The size correction (after Kumagai and Oba) uses a static permittivity of 10.1 to 10.4 by axis.", "Only the nearest neighbours are listed, so longer bonds may be left out.", "The remaining notes are on the crystal's structure and ground state.", "The gap of an oxide of Zn, Cd, In or tetravalent Sn in r²SCAN is often half the real one."], "caution": "Some of these results are doubtful; see the notes after them.", "values": {"host_band_gap_eV": 1.89, "stable_charges": [1, 0], "transition_levels": [{"charges": "+1/0", "above_valence_band_eV": 1.86, "below_conduction_band_eV": 0.02, "kind": "shallow donor"}], "formation_energy_with_fermi_level_at_valence_band_top_eV": {"+1": -1.85, "0": 0.01}, "formation_energy_with_fermi_level_in_mid_gap_eV": -0.91, "growth_for_these_energies": {"favours_the_defect": "most", "chemical_potentials_from_elements_at_0_K_eV": {"In": -0.92, "Cd": 0.0}, "in_equilibrium_with": ["the phases into which the crystal would decompose, in its place", "elemental Cd", "solid CdO from the Materials Project", "solid CdIn₂O₄ from the Materials Project"]}}, "structure": {"cell": {"a": 3.276, "c": 23.46}, "sites": [["Cd", "2a", 0, 0, 0], ["Zn", "4e", 0, 0, 0.2028], ["Zn", "4e", 0, 0, 0.3914], ["O", "2c", 0, 0.5, 0.25], ["O", "4f", 0, 0.5, 0.0615], ["O", "4f", 0, 0.5, 0.6557]], "relaxed_in": "r²SCAN", "starting_structure": "a calculated one, made by putting other elements into a structure from the Materials Project or the Crystallography Open Database and relaxing it with the learned potential PET-OMat"}, "ground_state": {"method": "r²SCAN", "program": "our DFT code", "energy_above_hull_meV_per_atom": 38, "magnetic_order": "none"}, "notes_on_the_results": {"notes": ["Aligned by the mean electrostatic potential, HSE06's valence-band top lies 0.86 eV below r²SCAN's, and its conduction-band bottom 0.31 eV above r²SCAN's, whose gap is 0.72 eV with the supercell's settings. Unless it is said below, a deep level stays put while those edges move, so its depth changes by that edge's shift.", "The level (+1/0) is shallow: no deeper state of its electron was found by a search that began in PBEsol, and a hydrogen-like model with a calculated band mass of 0.17 free-electron masses binds it by roughly 0.021 eV.", "At a charge of +1, it has 4 O at 2.08 Å, where Cd had 4 O at 2.18 Å.", "These energies put the crystal 38 meV per atom above its competing phases of other formulas, so it is taken as level with them, which narrows the chemical potentials' range or fixes them.", "At a charge of −1 the extra electrons spread widely from each of the search's usual starting structures that settled in PBEsol, whose conduction band lies too low. So three distorted starting structures were relaxed again at a k-point where that band lies 0.96 eV higher. None gave a settled structure with those electrons localised in the gap. A DX centre isn't ruled out.", "O₂ is taken as no richer than at 1000 K and 1 bar, and all else is at 0 K. With the Fermi level less than 1.85 eV above the valence-band top its energy is below zero, so it would form until it had pushed the Fermi level back."], "on_the_method": {"known_error": "Twenty donors' levels were 0.15 eV from measured ones on average, but the seven deeper than 0.1 eV were 0.4 off and the worst 1.4; formation energies were 0.5 eV off for Schottky and Frenkel pairs, nearly all in halides, and a like calculation of neutral oxygen vacancies was 0.8 eV off."}}, "run_times": {"this_property": ["Our DFT code, r²SCAN single point (10 atoms, 81 k-points): 4 s on 4 vCPUs (Intel Xeon 6975P-C).", "Our DFT code, HSE06 single point (10 atoms, 144 k-points): 15 min on 16 vCPUs (AMD EPYC).", "Our DFT code, r²SCAN single point with band energies (10 atoms, 243 k-points, bands at 4 k-points): 8 s on 4 vCPUs (AMD EPYC 9R45).", "Our DFT code, r²SCAN DFPT Γ-point phonons, permittivity and Born charges with their ground state (10 atoms, 288 k-points, 1,944-point k-mesh for the density and further k-points of its own for the field's response): 9.3 min on 4 vCPUs (Intel Xeon 6975P-C).", "pydefect, finite-size charge corrections, 8 runs: 2 to 3 s each on 4 vCPUs (AMD EPYC), summing to 17 s.", "Its runs, timed or not, include those on the perfect crystal, and any on an element, but not those behind its hull of competing phases."]}}